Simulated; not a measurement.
{"formula": "V3W2", "space_group": "C2/m", "property": "plasma frequency and Fermi velocity", "method": {"name": "r²SCAN", "program": "The DFT code and BoltzTraP2 26.3.1", "known_error": "In our tests on 28 metals, its plasma frequencies missed the measured ones by 13% in the median and were mostly too high, most of all in the magnets Fe and FeSn, at 1.7 and 2.6 times the measured."}, "notes": ["BoltzTraP2 interpolated the bands from 8251 irreducible k-points. The sums over the Fermi surface are at 300 K, without spin–orbit coupling. The plasma frequency is Drude's, unscreened. All electrons are taken to have one mean free path λ, which isn't calculated. Correlations that make electrons heavier are left out."], "values": {"plasma_frequency_eV": 5.61, "rms_fermi_velocity_1e5_m_per_s": 4.04, "resistivity_times_mean_free_path_1e-16_ohm_m2": 7.01, "lowest_plasma_frequency_eV": 5.31, "highest_plasma_frequency_eV": 6.0, "resistivity_times_mean_free_path_along_best_axis_1e-16_ohm_m2": 6.38, "resistivity_times_mean_free_path_along_worst_axis_1e-16_ohm_m2": 7.51}, "structure": {"cell": {"a": 12.638, "b": 4.261, "c": 5.367, "beta": 98.75}, "sites": [["V", "4i", 0.0999, 0, 0.4474], ["V", "4i", 0.0999, 0, 0.9495], ["V", "4i", 0.2988, 0, 0.8493], ["W", "4i", 0.2984, 0, 0.3462], ["W", "4i", 0.4998, 0, 0.2483]], "relaxed_in": "r²SCAN", "starting_structure": "a calculated one from the Alexandria database"}, "ground_state": {"method": "r²SCAN", "program": "dft", "energy_above_hull_meV_per_atom": 5, "magnetic_order": "none"}, "notes_on_the_results": {"notes": ["The plasma frequency is 6.00 eV at 22° from c, 5.49 at 7° from [101] and 5.31 along b, with a root mean square of 5.61. On their own k-mesh, these sums have 1.05 states per eV and atom at the Fermi level.", "The resistivity times λ is 6.38 × 10⁻¹⁶ Ω m² at 21° from c, 7.25 at 5° from [101] and 7.51 along b, with a harmonic mean of 7.01."]}, "run_times": {"this_property": ["r²SCAN single point with band energies, 17 runs (10 atoms, 360 k-points): from 11 s (bands at 164 k-points) to 35 s (bands at 1,179 k-points) on 16 vCPUs (AMD EPYC), summing to 6.0 min.", "BoltzTraP2, band interpolation and Boltzmann transport, 4 runs (10 atoms, 10 bands): from 6 s (164 irreducible k-points) to 50 s (2,974 irreducible k-points) on 4 vCPUs (AMD EPYC), summing to 71 s.", "BoltzTraP2, band interpolation and Boltzmann transport (10 atoms, 10 bands, 8,251 irreducible k-points): 3.2 min on 32 vCPUs (AMD EPYC).", "Together these used 3.4 vCPU-hours."]}}